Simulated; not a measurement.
{"material": "amorphous Nb₀.₈Ho₀.₂O₂.₃ on GaN", "family": "amorphous insulators on GaN and silicon carbide", "design": {"channel": "GaN", "host": "Nb", "guest": "Ho", "share": 0.2, "nitrogen": 0}, "what": "one periodic stack of amorphous Nb₀.₈Ho₀.₂O₂.₃ and GaN(0001), with two interfaces", "formula": "Ga120Ho6Nb24H18N120O78", "method": "Quenched from the melt with the learned potential PET-MAD, and partly relaxed in r²SCAN (our DFT code) with the channel's inner planes held. The barriers use this stack's line-up, HSE06 edges for the channel, and dielectric-dependent PBE0 edges for the vibrating glass. The channel is two mirrored halves, whose backs are capped with hydrogen and face each other across a gap.", "check_against_measurements": {"summary": "Barriers for holes were compared with 18 photoemission values from three groups, mostly of simple oxides on GaN. A change of insulator within one group's values was 0.63 eV off, against 1.03 eV for predicting no change, but among the metal oxides alone it was hardly better than predicting no change. Barriers for electrons failed the same check (1.6 eV off, no better than no change), and oxynitrides, the interface's own dipole and the other properties are unchecked.", "properties": {"barrier for holes": {"bar": "missed, with an error in a change of 0.63 eV, where 0.5 was allowed and predicting no change gives 1.03", "least_change_taken_as_resolved": "0.65 eV"}}, "failed": {"barrier for electrons": "an error in a change of 1.63 eV, against a bar of 0.50 and 1.60 for predicting no change"}}, "known_limit": "Against 12 measured cases on GaN and SiC, ten of this method's conduction edges were within about 0.8 eV, as often high as low. MgO's was about 3 eV too low, and that of an oxide of Al and Ti 1.5 eV too high. So a change in the barrier for electrons between insulators was no better than predicting none. Where our DFT code holds a lanthanide's 4f shell in the core, it uses pslibrary's PAW files with an added f projector. That projector was set by agreement with VASP, so a repeat in VASP isn't wholly independent.", "caveats": ["The learned potential treated Ho as Y. DFT has Ho with its 4f shell in the core, so the edges leave out any 4f levels.", "By our own rule, a cell is partly crystallised if its cations' strongest Bragg peak is over half a perfect crystal's. Glassy ones have 0.15 to 0.4 of it, and some lie between.", "The hybrid's gaps of these glasses can miss those of real films by about 2 eV either way. Silica's is 9.9 eV against a measured 8.9 (Afanas'ev and Stesmans, 2000), and MgO's barriers on GaN are 2.3 eV for holes and 0.1 for electrons, against a measured 1.2 and 2.8 (Supardan and colleagues, 2019)."], "quench_ps": 13.8, "partly_crystallised": false, "strongest_bragg_peak_of_the_cations": 0.341, "barriers_ev": {"electrons": 1.153, "holes": 1.003}, "r2scan_gap_at_one_k_point_ev": 2.381, "largest_force_left_ev_angstrom": 0.308, "structure_from_learned_potential": {"lattice_angstrom": [[9.567, 5.524, 0.0], [-9.567, 5.524, 0.0], [0.0, 0.0, 48.03]], "sites_fractional": [["Ga", 0.9994, 0.4957, 0.5843], ["Ga", 0.1634, 0.8346, 0.5846], ["Ga", 0.0025, 0.0014, 0.5838], ["Ga", 0.1641, 0.3292, 0.5854], ["Ga", 0.3353, 0.6683, 0.578], ["Ga", 0.3335, 0.1676, 0.584], ["Ga", 0.508, 0.5013, 0.5852], ["Ga", 0.6707, 0.8339, 0.5827], ["Ga", 0.506, 0.0113, 0.5869], ["Ga", 0.6735, 0.3379, 0.5841], ["Ga", 0.8366, 0.6719, 0.5834], ["Ga", 0.8369, 0.1649, 0.5837], ["N", 0.167, 0.6669, 0.5715], ["N", 0.3346, 0.9991, 0.5721], ["N", 0.1684, 0.1685, 0.5701], ["N", 0.3361, 0.4994, 0.5728], ["N", 0.5014, 0.8392, 0.5721], ["N", 0.5024, 0.3327, 0.5711], ["N", 0.6671, 0.6669, 0.5698], ["N", 0.8356, 0.9997, 0.5695], ["N", 0.6718, 0.1699, 0.5709], ["N", 0.8394, 0.5051, 0.5704], ["N", 0.0017, 0.8361, 0.5696], ["N", 0.0025, 0.3322, 0.5699], ["Ga", 0.1647, 0.6666, 0.5298], ["Ga", 0.3336, 0.9999, 0.5309], ["Ga", 0.1664, 0.1665, 0.5301], ["Ga", 0.3335, 0.4975, 0.5302], ["Ga", 0.502, 0.8366, 0.53], ["Ga", 0.5005, 0.3329, 0.5304], ["Ga", 0.6669, 0.6665, 0.5298], ["Ga", 0.8346, 0.0006, 0.5297], ["Ga", 0.6677, 0.1673, 0.5304], ["Ga", 0.8341, 0.5007, 0.5302], ["Ga", 0.9998, 0.8339, 0.5298], ["Ga", 0.0001, 0.3326, 0.53], ["N", 0.0, 0.5, 0.5168], ["N", 0.1667, 0.8333, 0.5168], ["N", 0.0, 0.0, 0.5168], ["N", 0.1667, 0.3333, 0.5168], ["N", 0.3333, 0.6667, 0.5168], ["N", 0.3333, 0.1667, 0.5168], ["N", 0.5, 0.5, 0.5168], ["N", 0.6667, 0.8333, 0.5168], ["N", 0.5, 0.0, 0.5168], ["N", 0.6667, 0.3333, 0.5168], ["N", 0.8333, 0.6667, 0.5168], ["N", 0.8333, 0.1667, 0.5168], ["Ga", 0.0, 0.5, 0.476], ["Ga", 0.1667, 0.8333, 0.476], ["Ga", 0.0, 0.0, 0.476], ["Ga", 0.1667, 0.3333, 0.476], ["Ga", 0.3333, 0.6667, 0.476], ["Ga", 0.3333, 0.1667, 0.476], ["Ga", 0.5, 0.5, 0.476], ["Ga", 0.6667, 0.8333, 0.476], ["Ga", 0.5, 0.0, 0.476], ["Ga", 0.6667, 0.3333, 0.476], ["Ga", 0.8333, 0.6667, 0.476], ["Ga", 0.8333, 0.1667, 0.476], ["N", 0.1667, 0.6667, 0.4627], ["N", 0.3333, 1.0, 0.4627], ["N", 0.1667, 0.1667, 0.4627], ["N", 0.3333, 0.5, 0.4627], ["N", 0.5, 0.8333, 0.4627], ["N", 0.5, 0.3333, 0.4627], ["N", 0.6667, 0.6667, 0.4627], ["N", 0.8333, 1.0, 0.4627], ["N", 0.6667, 0.1667, 0.4627], ["N", 0.8333, 0.5, 0.4627], ["N", 0.0, 0.8333, 0.4627], ["N", 1.0, 0.3333, 0.4627], ["Ga", 0.1667, 0.6667, 0.4219], ["Ga", 0.3333, 1.0, 0.4219], ["Ga", 0.1667, 0.1667, 0.4219], ["Ga", 0.3333, 0.5, 0.4219], ["Ga", 0.5, 0.8333, 0.4219], ["Ga", 0.5, 0.3333, 0.4219], ["Ga", 0.6667, 0.6667, 0.4219], ["Ga", 0.8333, 1.0, 0.4219], ["Ga", 0.6667, 0.1667, 0.4219], ["Ga", 0.8333, 0.5, 0.4219], ["Ga", 0.0, 0.8333, 0.4219], ["Ga", 1.0, 0.3333, 0.4219], ["N", 0.0, 0.5, 0.4086], ["N", 0.1667, 0.8333, 0.4086], ["N", 0.0, 0.0, 0.4086], ["N", 0.1667, 0.3333, 0.4086], ["N", 0.3333, 0.6667, 0.4086], ["N", 0.3333, 0.1667, 0.4086], ["N", 0.5, 0.5, 0.4086], ["N", 0.6667, 0.8333, 0.4086], ["N", 0.5, 0.0, 0.4086], ["N", 0.6667, 0.3333, 0.4086], ["N", 0.8333, 0.6667, 0.4086], ["N", 0.8333, 0.1667, 0.4086], ["Ga", 0.0, 0.5, 0.3679], ["Ga", 0.1667, 0.8333, 0.3679], ["Ga", 0.0, 0.0, 0.3679], ["Ga", 0.1667, 0.3333, 0.3679], ["Ga", 0.3333, 0.6667, 0.3679], ["Ga", 0.3333, 0.1667, 0.3679], ["Ga", 0.5, 0.5, 0.3679], ["Ga", 0.6667, 0.8333, 0.3679], ["Ga", 0.5, 0.0, 0.3679], ["Ga", 0.6667, 0.3333, 0.3679], ["Ga", 0.8333, 0.6667, 0.3679], ["Ga", 0.8333, 0.1667, 0.3679], ["N", 0.1667, 0.6667, 0.3545], ["N", 0.3333, 1.0, 0.3545], ["N", 0.1667, 0.1667, 0.3545], ["N", 0.3333, 0.5, 0.3545], ["N", 0.5, 0.8333, 0.3545], ["N", 0.5, 0.3333, 0.3545], ["N", 0.6667, 0.6667, 0.3545], ["N", 0.8333, 1.0, 0.3545], ["N", 0.6667, 0.1667, 0.3545], ["N", 0.8333, 0.5, 0.3545], ["N", 0.0, 0.8333, 0.3545], ["N", 1.0, 0.3333, 0.3545], ["H", 0.3333, 1.0, 0.3333], ["H", 0.1667, 0.1667, 0.3333], ["H", 0.3333, 0.5, 0.3333], ["H", 0.5, 0.8333, 0.3333], ["H", 0.6667, 0.6667, 0.3333], ["H", 0.6667, 0.1667, 0.3333], ["H", 0.8333, 0.5, 0.3333], ["H", 0.0, 0.8333, 0.3333], ["H", 1.0, 0.3333, 0.3333], ["Ga", 0.9994, 0.5026, 0.0018], ["Ga", 0.1668, 0.8386, 0.9988], ["Ga", 0.9957, 0.0015, 0.9979], ["Ga", 0.1662, 0.3328, 0.0014], ["Ga", 0.3342, 0.6703, 0.0003], ["Ga", 0.3346, 0.1697, 0.9998], ["Ga", 0.499, 0.5027, 0.0011], ["Ga", 0.6678, 0.8396, 0.9993], ["Ga", 0.4985, 0.9999, 0.0011], ["Ga", 0.6666, 0.3331, 0.0006], ["Ga", 0.836, 0.6727, 0.0019], ["Ga", 0.8383, 0.1713, 0.0013], ["N", 0.1674, 0.6727, 0.013], ["N", 0.3322, 0.0026, 0.0138], ["N", 0.1656, 0.1656, 0.0124], ["N", 0.3337, 0.5023, 0.0136], ["N", 0.4995, 0.8338, 0.0134], ["N", 0.5003, 0.3355, 0.0134], ["N", 0.6669, 0.6716, 0.0131], ["N", 0.8332, 0.0021, 0.0141], ["N", 0.6672, 0.1678, 0.0129], ["N", 0.8326, 0.5022, 0.0137], ["N", 0.0017, 0.8381, 0.013], ["N", 0.0026, 0.3379, 0.0147], ["Ga", 0.1672, 0.6684, 0.0539], ["Ga", 0.3327, 0.0, 0.054], ["Ga", 0.1662, 0.1657, 0.0536], ["Ga", 0.3334, 0.5004, 0.0543], ["Ga", 0.5003, 0.8332, 0.0541], ["Ga", 0.4998, 0.3332, 0.0541], ["Ga", 0.6667, 0.6679, 0.054], ["Ga", 0.8336, 0.9998, 0.054], ["Ga", 0.6669, 0.1667, 0.054], ["Ga", 0.8333, 0.5003, 0.0544], ["Ga", 0.0012, 0.835, 0.0538], ["Ga", 0.0004, 0.3337, 0.0547], ["N", 0.0, 0.5, 0.0674], ["N", 0.1667, 0.8333, 0.0674], ["N", 0.0, 0.0, 0.0674], ["N", 0.1667, 0.3333, 0.0674], ["N", 0.3333, 0.6667, 0.0674], ["N", 0.3333, 0.1667, 0.0674], ["N", 0.5, 0.5, 0.0674], ["N", 0.6667, 0.8333, 0.0674], ["N", 0.5, 0.0, 0.0674], ["N", 0.6667, 0.3333, 0.0674], ["N", 0.8333, 0.6667, 0.0674], ["N", 0.8333, 0.1667, 0.0674], ["Ga", 0.0, 0.5, 0.1081], ["Ga", 0.1667, 0.8333, 0.1081], ["Ga", 0.0, 0.0, 0.1081], ["Ga", 0.1667, 0.3333, 0.1081], ["Ga", 0.3333, 0.6667, 0.1081], ["Ga", 0.3333, 0.1667, 0.1081], ["Ga", 0.5, 0.5, 0.1081], ["Ga", 0.6667, 0.8333, 0.1081], ["Ga", 0.5, 0.0, 0.1081], ["Ga", 0.6667, 0.3333, 0.1081], ["Ga", 0.8333, 0.6667, 0.1081], ["Ga", 0.8333, 0.1667, 0.1081], ["N", 0.1667, 0.6667, 0.1215], ["N", 0.3333, 1.0, 0.1215], ["N", 0.1667, 0.1667, 0.1215], ["N", 0.3333, 0.5, 0.1215], ["N", 0.5, 0.8333, 0.1215], ["N", 0.5, 0.3333, 0.1215], ["N", 0.6667, 0.6667, 0.1215], ["N", 0.8333, 1.0, 0.1215], ["N", 0.6667, 0.1667, 0.1215], ["N", 0.8333, 0.5, 0.1215], ["N", 0.0, 0.8333, 0.1215], ["N", 1.0, 0.3333, 0.1215], ["Ga", 0.1667, 0.6667, 0.1622], ["Ga", 0.3333, 1.0, 0.1622], ["Ga", 0.1667, 0.1667, 0.1622], ["Ga", 0.3333, 0.5, 0.1622], ["Ga", 0.5, 0.8333, 0.1622], ["Ga", 0.5, 0.3333, 0.1622], ["Ga", 0.6667, 0.6667, 0.1622], ["Ga", 0.8333, 1.0, 0.1622], ["Ga", 0.6667, 0.1667, 0.1622], ["Ga", 0.8333, 0.5, 0.1622], ["Ga", 0.0, 0.8333, 0.1622], ["Ga", 1.0, 0.3333, 0.1622], ["N", 0.0, 0.5, 0.1755], ["N", 0.1667, 0.8333, 0.1755], ["N", 0.0, 0.0, 0.1755], ["N", 0.1667, 0.3333, 0.1755], ["N", 0.3333, 0.6667, 0.1755], ["N", 0.3333, 0.1667, 0.1755], ["N", 0.5, 0.5, 0.1755], ["N", 0.6667, 0.8333, 0.1755], ["N", 0.5, 0.0, 0.1755], ["N", 0.6667, 0.3333, 0.1755], ["N", 0.8333, 0.6667, 0.1755], ["N", 0.8333, 0.1667, 0.1755], ["Ga", 0.0, 0.5, 0.2163], ["Ga", 0.1667, 0.8333, 0.2163], ["Ga", 0.0, 0.0, 0.2163], ["Ga", 0.1667, 0.3333, 0.2163], ["Ga", 0.3333, 0.6667, 0.2163], ["Ga", 0.3333, 0.1667, 0.2163], ["Ga", 0.5, 0.5, 0.2163], ["Ga", 0.6667, 0.8333, 0.2163], ["Ga", 0.5, 0.0, 0.2163], ["Ga", 0.6667, 0.3333, 0.2163], ["Ga", 0.8333, 0.6667, 0.2163], ["Ga", 0.8333, 0.1667, 0.2163], ["N", 0.1667, 0.6667, 0.2296], ["N", 0.3333, 1.0, 0.2296], ["N", 0.1667, 0.1667, 0.2296], ["N", 0.3333, 0.5, 0.2296], ["N", 0.5, 0.8333, 0.2296], ["N", 0.5, 0.3333, 0.2296], ["N", 0.6667, 0.6667, 0.2296], ["N", 0.8333, 1.0, 0.2296], ["N", 0.6667, 0.1667, 0.2296], ["N", 0.8333, 0.5, 0.2296], ["N", 0.0, 0.8333, 0.2296], ["N", 1.0, 0.3333, 0.2296], ["H", 0.3333, 1.0, 0.2509], ["H", 0.1667, 0.1667, 0.2509], ["H", 0.3333, 0.5, 0.2509], ["H", 0.5, 0.8333, 0.2509], ["H", 0.6667, 0.6667, 0.2509], ["H", 0.6667, 0.1667, 0.2509], ["H", 0.8333, 0.5, 0.2509], ["H", 0.0, 0.8333, 0.2509], ["H", 1.0, 0.3333, 0.2509], ["O", 0.868, 0.8531, 0.6663], ["Nb", 0.6806, 0.5773, 0.7168], ["Nb", 0.8243, 0.6014, 0.877], ["O", 0.3911, 0.015, 0.8556], ["O", 0.9987, 0.5573, 0.7239], ["O", 0.703, 0.3665, 0.6217], ["O", 0.3057, 0.1681, 0.6217], ["O", 0.8777, 0.7916, 0.8763], ["Nb", 0.6768, 0.0365, 0.7129], ["O", 0.6448, 0.4797, 0.8016], ["O", 0.5503, 0.5113, 0.6223], ["O", 0.0138, 0.5005, 0.9633], ["O", 0.2982, 0.4501, 0.7316], ["O", 0.6149, 0.9905, 0.8311], ["Nb", 0.7385, 0.6761, 0.8045], ["Nb", 0.1595, 0.4923, 0.9471], ["O", 0.8835, 0.0967, 0.8547], ["Nb", 0.1318, 0.617, 0.6961], ["O", 0.694, 0.2742, 0.7981], ["O", 0.5555, 0.8713, 0.7277], ["O", 0.1451, 0.3029, 0.6238], ["Nb", 0.3186, 0.3144, 0.7148], ["O", 0.4337, 0.044, 0.9082], ["O", 0.8202, 0.2787, 0.6637], ["Nb", 0.0879, 0.6443, 0.8195], ["O", 0.8529, 0.1477, 0.6216], ["O", 0.8299, 0.668, 0.9621], ["O", 0.9621, 0.984, 0.9606], ["O", 0.574, 0.3196, 0.6652], ["O", 0.1152, 0.7651, 0.8567], ["Ho", 0.8275, 0.1923, 0.82], ["O", 0.746, 0.8216, 0.8302], ["Nb", 0.9944, 0.7833, 0.6503], ["O", 0.8591, 0.7515, 0.7759], ["O", 0.5037, 0.3619, 0.7253], ["O", 0.5798, 0.698, 0.7896], ["O", 0.1315, 0.4755, 0.9079], ["Ho", 0.5945, 0.2724, 0.759], ["O", 0.2902, 0.2956, 0.6751], ["O", 0.1607, 0.5711, 0.8494], ["O", 0.6808, 0.1731, 0.736], ["O", 0.8765, 0.964, 0.9095], ["Nb", 0.8171, 0.9727, 0.6449], ["Nb", 0.3423, 0.0172, 0.9426], ["O", 0.1818, 0.9816, 0.9083], ["Nb", 0.1773, 0.1571, 0.6479], ["O", 0.7737, 0.0274, 0.787], ["Nb", 0.9502, 0.6608, 0.7503], ["Nb", 0.7485, 0.4094, 0.8278], ["O", 0.181, 0.1426, 0.7258], ["O", 0.1687, 0.8576, 0.8074], ["O", 0.1279, 0.9917, 0.6681], ["O", 0.9367, 0.4356, 0.8199], ["Nb", 0.6174, 0.8869, 0.8016], ["O", 0.8332, 0.6767, 0.6214], ["Nb", 0.6814, 0.5031, 0.6458], ["Ho", 0.4202, 0.6737, 0.7487], ["O", 0.172, 0.3482, 0.9627], ["Nb", 0.2869, 0.8903, 0.7784], ["O", 0.6279, 0.8733, 0.8786], ["Nb", 0.9951, 0.3242, 0.6475], ["Ho", 0.5966, 0.0641, 0.8766], ["O", 0.7127, 0.2516, 0.8506], ["Nb", 0.6734, 0.5093, 0.9471], ["O", 0.0095, 0.4537, 0.621], ["O", 0.2225, 0.6664, 0.7952], ["O", 0.4648, 0.9878, 0.9634], ["O", 0.0003, 0.1522, 0.6646], ["O", 0.532, 0.0655, 0.6237], ["O", 0.1107, 0.4614, 0.6746], ["O", 0.7107, 0.9867, 0.6715], ["O", 0.1166, 0.8032, 0.6214], ["O", 0.8689, 0.1816, 0.9638], ["O", 0.8496, 0.05, 0.7192], ["Nb", 0.2544, 0.9128, 0.8798], ["O", 0.0036, 0.9961, 0.6222], ["O", 0.869, 0.6343, 0.8303], ["O", 0.873, 0.7422, 0.7198], ["O", 0.3125, 0.6471, 0.9617], ["O", 0.5555, 0.0803, 0.6854], ["O", 0.8679, 0.5969, 0.6646], ["O", 0.2713, 0.7673, 0.897], ["O", 0.9863, 0.6645, 0.9067], ["Nb", 0.1007, 0.5971, 0.8843], ["O", 0.662, 0.4647, 0.8585], ["O", 0.7565, 0.4976, 0.7437], ["O", 0.5219, 0.5102, 0.9622], ["O", 0.3892, 0.0762, 0.7715], ["O", 0.4581, 0.8624, 0.7799], ["O", 0.975, 0.6, 0.783], ["O", 0.2913, 0.6916, 0.7152], ["O", 0.6672, 0.8741, 0.9615], ["O", 0.1233, 0.7546, 0.6757], ["O", 0.6235, 0.5636, 0.6796], ["Ho", 0.9829, 0.8502, 0.9295], ["O", 0.1675, 0.8673, 0.9597], ["O", 0.5905, 0.6479, 0.7341], ["Nb", 0.8018, 0.9198, 0.8697], ["Nb", 0.6229, 0.1873, 0.6545], ["O", 0.683, 0.8496, 0.6203], ["O", 0.6757, 0.3571, 0.9618], ["O", 0.6971, 0.5475, 0.9095], ["O", 0.1489, 0.8179, 0.7495], ["Ho", 0.9819, 0.9759, 0.7067], ["Nb", 0.7988, 0.026, 0.9404], ["O", 0.9081, 0.489, 0.8701], ["O", 0.3553, 0.1707, 0.9608], ["O", 0.7168, 0.0861, 0.9156]]}, "structure_after_r2scan": {"lattice_angstrom": [[9.567, 5.524, 0.0], [-9.567, 5.524, 0.0], [0.0, 0.0, 48.03]], "sites_fractional": [["Ga", 0.9979, 0.4916, 0.5849], ["Ga", 0.1618, 0.8311, 0.5853], ["Ga", 0.0005, 0.9981, 0.5841], ["Ga", 0.1623, 0.3257, 0.5861], ["Ga", 0.3344, 0.6658, 0.5786], ["Ga", 0.3318, 0.1647, 0.5844], ["Ga", 0.5076, 0.499, 0.5858], ["Ga", 0.6695, 0.8314, 0.583], ["Ga", 0.504, 0.0078, 0.587], ["Ga", 0.6716, 0.3342, 0.5846], ["Ga", 0.835, 0.668, 0.584], ["Ga", 0.8348, 0.1613, 0.5841], ["N", 0.1652, 0.6635, 0.5719], ["N", 0.3325, 0.9961, 0.5723], ["N", 0.1666, 0.1655, 0.5704], ["N", 0.335, 0.4965, 0.5732], ["N", 0.5006, 0.8366, 0.5721], ["N", 0.5011, 0.3302, 0.5714], ["N", 0.6665, 0.6644, 0.5701], ["N", 0.8345, 0.9971, 0.5697], ["N", 0.6703, 0.167, 0.5711], ["N", 0.8379, 0.5015, 0.5708], ["N", 0.0002, 0.8328, 0.5701], ["N", 0.0011, 0.3288, 0.5703], ["Ga", 0.1644, 0.6663, 0.5301], ["Ga", 0.3333, 0.9996, 0.5311], ["Ga", 0.1662, 0.1663, 0.5304], ["Ga", 0.3334, 0.497, 0.5305], ["Ga", 0.5019, 0.8363, 0.5301], ["Ga", 0.5003, 0.3326, 0.5307], ["Ga", 0.667, 0.6662, 0.5301], ["Ga", 0.8345, 0.0004, 0.5299], ["Ga", 0.6676, 0.1671, 0.5306], ["Ga", 0.8339, 0.5003, 0.5304], ["Ga", 0.9996, 0.8336, 0.5301], ["Ga", 1.0, 0.3322, 0.5303], ["N", 0.0, 0.5, 0.5168], ["N", 0.1667, 0.8333, 0.5168], ["N", 0.0, 0.0, 0.5168], ["N", 0.1667, 0.3333, 0.5168], ["N", 0.3333, 0.6667, 0.5168], ["N", 0.3333, 0.1667, 0.5168], ["N", 0.5, 0.5, 0.5168], ["N", 0.6667, 0.8333, 0.5168], ["N", 0.5, 0.0, 0.5168], ["N", 0.6667, 0.3333, 0.5168], ["N", 0.8333, 0.6667, 0.5168], ["N", 0.8333, 0.1667, 0.5168], ["Ga", 0.0, 0.5, 0.476], ["Ga", 0.1667, 0.8333, 0.476], ["Ga", 0.0, 0.0, 0.476], ["Ga", 0.1667, 0.3333, 0.476], ["Ga", 0.3333, 0.6667, 0.476], ["Ga", 0.3333, 0.1667, 0.476], ["Ga", 0.5, 0.5, 0.476], ["Ga", 0.6667, 0.8333, 0.476], ["Ga", 0.5, 0.0, 0.476], ["Ga", 0.6667, 0.3333, 0.476], ["Ga", 0.8333, 0.6667, 0.476], ["Ga", 0.8333, 0.1667, 0.476], ["N", 0.1667, 0.6667, 0.4627], ["N", 0.3333, 1.0, 0.4627], ["N", 0.1667, 0.1667, 0.4627], ["N", 0.3333, 0.5, 0.4627], ["N", 0.5, 0.8333, 0.4627], ["N", 0.5, 0.3333, 0.4627], ["N", 0.6667, 0.6667, 0.4627], ["N", 0.8333, 1.0, 0.4627], ["N", 0.6667, 0.1667, 0.4627], ["N", 0.8333, 0.5, 0.4627], ["N", 0.0, 0.8333, 0.4627], ["N", 1.0, 0.3333, 0.4627], ["Ga", 0.1667, 0.6667, 0.4219], ["Ga", 0.3333, 1.0, 0.4219], ["Ga", 0.1667, 0.1667, 0.4219], ["Ga", 0.3333, 0.5, 0.4219], ["Ga", 0.5, 0.8333, 0.4219], ["Ga", 0.5, 0.3333, 0.4219], ["Ga", 0.6667, 0.6667, 0.4219], ["Ga", 0.8333, 1.0, 0.4219], ["Ga", 0.6667, 0.1667, 0.4219], ["Ga", 0.8333, 0.5, 0.4219], ["Ga", 0.0, 0.8333, 0.4219], ["Ga", 1.0, 0.3333, 0.4219], ["N", 0.0, 0.5, 0.4086], ["N", 0.1667, 0.8333, 0.4086], ["N", 0.0, 0.0, 0.4086], ["N", 0.1667, 0.3333, 0.4086], ["N", 0.3333, 0.6667, 0.4086], ["N", 0.3333, 0.1667, 0.4086], ["N", 0.5, 0.5, 0.4086], ["N", 0.6667, 0.8333, 0.4086], ["N", 0.5, 0.0, 0.4086], ["N", 0.6667, 0.3333, 0.4086], ["N", 0.8333, 0.6667, 0.4086], ["N", 0.8333, 0.1667, 0.4086], ["Ga", 0.0, 0.5, 0.3679], ["Ga", 0.1667, 0.8333, 0.3679], ["Ga", 0.0, 0.0, 0.3679], ["Ga", 0.1667, 0.3333, 0.3679], ["Ga", 0.3333, 0.6667, 0.3679], ["Ga", 0.3333, 0.1667, 0.3679], ["Ga", 0.5, 0.5, 0.3679], ["Ga", 0.6667, 0.8333, 0.3679], ["Ga", 0.5, 0.0, 0.3679], ["Ga", 0.6667, 0.3333, 0.3679], ["Ga", 0.8333, 0.6667, 0.3679], ["Ga", 0.8333, 0.1667, 0.3679], ["N", 0.1667, 0.6667, 0.3545], ["N", 0.3333, 1.0, 0.3545], ["N", 0.1667, 0.1667, 0.3545], ["N", 0.3333, 0.5, 0.3545], ["N", 0.5, 0.8333, 0.3545], ["N", 0.5, 0.3333, 0.3545], ["N", 0.6667, 0.6667, 0.3545], ["N", 0.8333, 1.0, 0.3545], ["N", 0.6667, 0.1667, 0.3545], ["N", 0.8333, 0.5, 0.3545], ["N", 0.0, 0.8333, 0.3545], ["N", 1.0, 0.3333, 0.3545], ["H", 0.3333, 1.0, 0.3333], ["H", 0.1667, 0.1667, 0.3333], ["H", 0.3333, 0.5, 0.3333], ["H", 0.5, 0.8333, 0.3333], ["H", 0.6667, 0.6667, 0.3333], ["H", 0.6667, 0.1667, 0.3333], ["H", 0.8333, 0.5, 0.3333], ["H", 0.0, 0.8333, 0.3333], ["H", 1.0, 0.3333, 0.3333], ["Ga", 0.9987, 0.5033, 0.0013], ["Ga", 0.1654, 0.838, 0.9986], ["Ga", 0.9935, 0.0004, 0.9972], ["Ga", 0.1647, 0.3355, 0.9993], ["Ga", 0.3328, 0.6706, 0.9999], ["Ga", 0.3332, 0.1705, 0.0002], ["Ga", 0.499, 0.5029, 0.0004], ["Ga", 0.6663, 0.8408, 0.9987], ["Ga", 0.4966, 0.0, 0.0008], ["Ga", 0.6656, 0.3332, 0.001], ["Ga", 0.834, 0.672, 0.0], ["Ga", 0.8371, 0.1709, 0.001], ["N", 0.1665, 0.6726, 0.0131], ["N", 0.3304, 0.0027, 0.0139], ["N", 0.1632, 0.1676, 0.0116], ["N", 0.333, 0.5025, 0.0129], ["N", 0.4983, 0.8343, 0.0133], ["N", 0.4996, 0.3361, 0.0137], ["N", 0.6668, 0.6725, 0.0124], ["N", 0.8323, 0.002, 0.0139], ["N", 0.6663, 0.1674, 0.013], ["N", 0.8319, 0.5035, 0.0133], ["N", 0.9992, 0.8366, 0.0125], ["N", 0.0018, 0.3385, 0.0141], ["Ga", 0.1671, 0.6683, 0.0537], ["Ga", 0.3324, 1.0, 0.054], ["Ga", 0.1654, 0.1662, 0.0531], ["Ga", 0.333, 0.5002, 0.0537], ["Ga", 0.5001, 0.8332, 0.0539], ["Ga", 0.4996, 0.3335, 0.0541], ["Ga", 0.667, 0.6682, 0.0535], ["Ga", 0.8334, 0.9997, 0.0538], ["Ga", 0.6667, 0.1664, 0.054], ["Ga", 0.8334, 0.5009, 0.0541], ["Ga", 0.0004, 0.8344, 0.0534], ["Ga", 0.0006, 0.3339, 0.0543], ["N", 0.0, 0.5, 0.0674], ["N", 0.1667, 0.8333, 0.0674], ["N", 0.0, 0.0, 0.0674], ["N", 0.1667, 0.3333, 0.0674], ["N", 0.3333, 0.6667, 0.0674], ["N", 0.3333, 0.1667, 0.0674], ["N", 0.5, 0.5, 0.0674], ["N", 0.6667, 0.8333, 0.0674], ["N", 0.5, 0.0, 0.0674], ["N", 0.6667, 0.3333, 0.0674], ["N", 0.8333, 0.6667, 0.0674], ["N", 0.8333, 0.1667, 0.0674], ["Ga", 0.0, 0.5, 0.1081], ["Ga", 0.1667, 0.8333, 0.1081], ["Ga", 0.0, 0.0, 0.1081], ["Ga", 0.1667, 0.3333, 0.1081], ["Ga", 0.3333, 0.6667, 0.1081], ["Ga", 0.3333, 0.1667, 0.1081], ["Ga", 0.5, 0.5, 0.1081], ["Ga", 0.6667, 0.8333, 0.1081], ["Ga", 0.5, 0.0, 0.1081], ["Ga", 0.6667, 0.3333, 0.1081], ["Ga", 0.8333, 0.6667, 0.1081], ["Ga", 0.8333, 0.1667, 0.1081], ["N", 0.1667, 0.6667, 0.1215], ["N", 0.3333, 1.0, 0.1215], ["N", 0.1667, 0.1667, 0.1215], ["N", 0.3333, 0.5, 0.1215], ["N", 0.5, 0.8333, 0.1215], ["N", 0.5, 0.3333, 0.1215], ["N", 0.6667, 0.6667, 0.1215], ["N", 0.8333, 1.0, 0.1215], ["N", 0.6667, 0.1667, 0.1215], ["N", 0.8333, 0.5, 0.1215], ["N", 0.0, 0.8333, 0.1215], ["N", 1.0, 0.3333, 0.1215], ["Ga", 0.1667, 0.6667, 0.1622], ["Ga", 0.3333, 1.0, 0.1622], ["Ga", 0.1667, 0.1667, 0.1622], ["Ga", 0.3333, 0.5, 0.1622], ["Ga", 0.5, 0.8333, 0.1622], ["Ga", 0.5, 0.3333, 0.1622], ["Ga", 0.6667, 0.6667, 0.1622], ["Ga", 0.8333, 1.0, 0.1622], ["Ga", 0.6667, 0.1667, 0.1622], ["Ga", 0.8333, 0.5, 0.1622], ["Ga", 0.0, 0.8333, 0.1622], ["Ga", 1.0, 0.3333, 0.1622], ["N", 0.0, 0.5, 0.1755], ["N", 0.1667, 0.8333, 0.1755], ["N", 0.0, 0.0, 0.1755], ["N", 0.1667, 0.3333, 0.1755], ["N", 0.3333, 0.6667, 0.1755], ["N", 0.3333, 0.1667, 0.1755], ["N", 0.5, 0.5, 0.1755], ["N", 0.6667, 0.8333, 0.1755], ["N", 0.5, 0.0, 0.1755], ["N", 0.6667, 0.3333, 0.1755], ["N", 0.8333, 0.6667, 0.1755], ["N", 0.8333, 0.1667, 0.1755], ["Ga", 0.0, 0.5, 0.2163], ["Ga", 0.1667, 0.8333, 0.2163], ["Ga", 0.0, 0.0, 0.2163], ["Ga", 0.1667, 0.3333, 0.2163], ["Ga", 0.3333, 0.6667, 0.2163], ["Ga", 0.3333, 0.1667, 0.2163], ["Ga", 0.5, 0.5, 0.2163], ["Ga", 0.6667, 0.8333, 0.2163], ["Ga", 0.5, 0.0, 0.2163], ["Ga", 0.6667, 0.3333, 0.2163], ["Ga", 0.8333, 0.6667, 0.2163], ["Ga", 0.8333, 0.1667, 0.2163], ["N", 0.1667, 0.6667, 0.2296], ["N", 0.3333, 1.0, 0.2296], ["N", 0.1667, 0.1667, 0.2296], ["N", 0.3333, 0.5, 0.2296], ["N", 0.5, 0.8333, 0.2296], ["N", 0.5, 0.3333, 0.2296], ["N", 0.6667, 0.6667, 0.2296], ["N", 0.8333, 1.0, 0.2296], ["N", 0.6667, 0.1667, 0.2296], ["N", 0.8333, 0.5, 0.2296], ["N", 0.0, 0.8333, 0.2296], ["N", 1.0, 0.3333, 0.2296], ["H", 0.3333, 1.0, 0.2509], ["H", 0.1667, 0.1667, 0.2509], ["H", 0.3333, 0.5, 0.2509], ["H", 0.5, 0.8333, 0.2509], ["H", 0.6667, 0.6667, 0.2509], ["H", 0.6667, 0.1667, 0.2509], ["H", 0.8333, 0.5, 0.2509], ["H", 0.0, 0.8333, 0.2509], ["H", 1.0, 0.3333, 0.2509], ["O", 0.8637, 0.8418, 0.6671], ["Nb", 0.668, 0.552, 0.7188], ["Nb", 0.8112, 0.5822, 0.8757], ["O", 0.3989, 0.0533, 0.8557], ["O", 0.9874, 0.5488, 0.7282], ["O", 0.6993, 0.3567, 0.6222], ["O", 0.2996, 0.1589, 0.6219], ["O", 0.8263, 0.7561, 0.8835], ["Nb", 0.6626, 0.0121, 0.7144], ["O", 0.6332, 0.4506, 0.8023], ["O", 0.5484, 0.503, 0.6229], ["O", 0.0114, 0.5069, 0.9627], ["O", 0.2858, 0.4236, 0.7309], ["O", 0.5924, 0.9765, 0.8307], ["Nb", 0.6988, 0.6438, 0.8057], ["Nb", 0.158, 0.5068, 0.9449], ["O", 0.8732, 0.0615, 0.852], ["Nb", 0.1117, 0.6016, 0.6985], ["O", 0.7174, 0.2719, 0.7973], ["O", 0.542, 0.8434, 0.7274], ["O", 0.1401, 0.2964, 0.6244], ["Nb", 0.3095, 0.2896, 0.7151], ["O", 0.4337, 0.0531, 0.9089], ["O", 0.8125, 0.2654, 0.6644], ["Nb", 0.1084, 0.5675, 0.81], ["O", 0.8464, 0.1397, 0.622], ["O", 0.8247, 0.6622, 0.9599], ["O", 0.9546, 0.975, 0.9601], ["O", 0.5678, 0.3052, 0.6657], ["O", 0.1027, 0.8003, 0.8638], ["Ho", 0.8247, 0.1625, 0.8172], ["O", 0.6932, 0.7884, 0.8323], ["Nb", 0.991, 0.7738, 0.651], ["O", 0.8316, 0.7246, 0.7784], ["O", 0.4945, 0.3387, 0.7272], ["O", 0.5411, 0.6639, 0.7911], ["O", 0.1391, 0.5147, 0.9057], ["Ho", 0.5861, 0.2559, 0.7622], ["O", 0.2832, 0.28, 0.6756], ["O", 0.1958, 0.6009, 0.8463], ["O", 0.653, 0.1386, 0.7389], ["O", 0.8685, 0.9644, 0.9091], ["Nb", 0.814, 0.965, 0.6456], ["Nb", 0.3361, 0.0183, 0.9431], ["O", 0.1777, 0.9846, 0.9116], ["Nb", 0.1701, 0.1455, 0.6481], ["O", 0.7477, 0.9822, 0.7873], ["Nb", 0.9302, 0.642, 0.7557], ["Nb", 0.7683, 0.4069, 0.8268], ["O", 0.1692, 0.1179, 0.7258], ["O", 0.195, 0.7924, 0.8092], ["O", 0.1223, 0.9823, 0.6687], ["O", 0.9803, 0.3801, 0.8151], ["Nb", 0.5907, 0.858, 0.8039], ["O", 0.8304, 0.6682, 0.6221], ["Nb", 0.6779, 0.491, 0.6464], ["Ho", 0.3983, 0.6425, 0.7493], ["O", 0.1681, 0.3603, 0.9608], ["Nb", 0.2876, 0.8815, 0.7779], ["O", 0.612, 0.8791, 0.8805], ["Nb", 0.9885, 0.3155, 0.6479], ["Ho", 0.5954, 0.0736, 0.8756], ["O", 0.7464, 0.2482, 0.8487], ["Nb", 0.6678, 0.4974, 0.9457], ["O", 0.0031, 0.4462, 0.6216], ["O", 0.2209, 0.5713, 0.7831], ["O", 0.4607, 0.9892, 0.9635], ["O", 0.9937, 0.1428, 0.6649], ["O", 0.5265, 0.0537, 0.6241], ["O", 0.0928, 0.4479, 0.6765], ["O", 0.7054, 0.9712, 0.6726], ["O", 0.1159, 0.7987, 0.6224], ["O", 0.8664, 0.1775, 0.9636], ["O", 0.836, 0.025, 0.721], ["Nb", 0.2646, 0.9446, 0.8801], ["O", 0.9988, 0.9894, 0.6225], ["O", 0.8153, 0.6358, 0.835], ["O", 0.8621, 0.7194, 0.7237], ["O", 0.3089, 0.6566, 0.9613], ["O", 0.5496, 0.0632, 0.6859], ["O", 0.8637, 0.5841, 0.665], ["O", 0.2877, 0.7909, 0.8919], ["O", 0.9588, 0.6217, 0.9031], ["Nb", 0.1161, 0.6332, 0.8787], ["O", 0.6638, 0.414, 0.8584], ["O", 0.7452, 0.4754, 0.7469], ["O", 0.52, 0.5033, 0.9618], ["O", 0.3778, 0.0701, 0.7772], ["O", 0.4358, 0.8369, 0.7783], ["O", 0.9409, 0.5659, 0.7915], ["O", 0.2716, 0.6726, 0.717], ["O", 0.6608, 0.8746, 0.9611], ["O", 0.1114, 0.7457, 0.6785], ["O", 0.6196, 0.5456, 0.6814], ["Ho", 0.9701, 0.8478, 0.9284], ["O", 0.1636, 0.8628, 0.9597], ["O", 0.5751, 0.6182, 0.7362], ["Nb", 0.7745, 0.897, 0.8704], ["Nb", 0.616, 0.1724, 0.6552], ["O", 0.6823, 0.8425, 0.6205], ["O", 0.6727, 0.3507, 0.9623], ["O", 0.6727, 0.5029, 0.9077], ["O", 0.1233, 0.7986, 0.7544], ["Ho", 0.9692, 0.9525, 0.7081], ["Nb", 0.7888, 0.0258, 0.9393], ["O", 0.9336, 0.522, 0.8546], ["O", 0.3485, 0.1704, 0.9615], ["O", 0.7108, 0.0931, 0.9154]]}, "definitions": "The barrier for holes is the channel's valence edge less the insulator's, and that for electrons is the insulator's conduction edge less the channel's. By our own rule, the glass's valence edge passes over one filled level for every 20 anions, which in oxides usually puts it 0.2 to 0.7 eV under the highest, and with nitrogen can put it further. Its conduction edge passes over up to as many empty levels that are spread over fewer than ten atoms.", "run_times": ["r²SCAN and HSE06 on the channel's crystal in our DFT code (4 atoms): 11 s on 16 vCPUs (Intel Xeon).", "melt, quench and vibrations of the glass with PET-MAD, 6 runs (99 atoms): 928 to 1,948 s each on 4 vCPUs (AMD EPYC, Intel Xeon).", "r²SCAN relaxation of the glass in our DFT code, 6 runs (99 atoms): 305 to 1,123 s each on 16 vCPUs (Intel Xeon).", "levels of the glass in our DFT code, once with HSE06 and twice with dielectric-dependent PBE0, 6 runs (99 atoms): 369 to 822 s each on 16 vCPUs (Intel Xeon).", "melt and quench of the insulator on the channel with PET-MAD, 10 runs (276 atoms): 977 to 2,527 s each on 16 vCPUs (AMD EPYC).", "r²SCAN relaxation of the stack in our DFT code, 10 runs (366 atoms): 427 to 1,225 s each on 16 vCPUs (AMD EPYC, Intel Xeon)."]}